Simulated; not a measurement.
{"formula": "CsBeCl3", "space_group": "C2/m", "property": "refractive index and optical absorption", "method": {"name": "r²SCAN+rVV10 by independent particles, moved to HSE06's gap, without excitons, local fields, phonons or spin–orbit coupling", "program": "dft", "known_error": "In our tests on 54 crystals with direct gaps over 1.2 eV, it missed the refractive index measured below the gap by 3% on average, while Abbe numbers were about a quarter too high, and absorption near the edge was often only half the measured."}, "notes": ["The onsets rest on HSE06's gap, which is too narrow in such halides, and leave out excitons, which lower a real edge and so take back part of that error. In our tests on five, that gap lay from 1.5 eV under the measured edge of absorption to 0.3 above it.", "The remaining notes are on the crystal's structure and ground state.", "The gap of a halide in r²SCAN+rVV10 is typically 25 to 35% too narrow, by our tests."], "structure": {"cell": {"a": 11.082, "b": 8.97, "c": 5.521, "beta": 89.58}, "sites": [["Cs", "4i", 0.1764, 0, 0.7124], ["Be", "4g", 0, 0.3457, 0], ["Cl", "4i", 0.3976, 0, 0.1962], ["Cl", "8j", 0.1021, 0.2233, 0.2152]], "relaxed_in": "r²SCAN+rVV10", "starting_structure": "a calculated one from the Open Quantum Materials Database"}, "values": {"refractive_index_at_long_wavelengths": 1.66, "electronic_permittivity": 2.74, "refractive_index_at_589_nm": 1.67, "refractive_index_at_589_nm_by_polarisation": {"at 43° from a": 1.66, "at 43° from c": 1.68, "along b": 1.68}, "birefringence_at_long_wavelengths": 0.02, "birefringence_at_589_nm": 0.021, "abbe_number": 55, "onset_of_direct_absorption_at_1_per_μm_eV": 7.56, "onset_above_band_gap_eV": 0.2, "onset_of_direct_absorption_at_10_per_μm_eV": 7.84, "direct_absorption_at_589_nm_per_μm": 0, "efficiency_of_an_ideal_solar_cell_0.5_μm_thick_by_direct_absorption_percent": 0.0}, "ground_state": {"method": "r²SCAN+rVV10", "program": "dft", "energy_above_hull_meV_per_atom": 0, "magnetic_order": "none"}, "notes_on_the_results": {"notes": ["Every transition is moved up by 0.73 eV, which makes the least direct gap 7.46 eV, as in HSE06. The band gap in HSE06 is 7.36 eV, and without phonons nothing is absorbed between the two.", "The transition across r²SCAN+rVV10's least direct gap, at Γ, is allowed: its Kane energy 2|p|²/m is 2.29 eV, as a mean over polarisations. Another strong transition lies only 0.14 eV higher, and isn't counted.", "Some polarisation reaches 1 per μm at 7.47 eV, and at 7.62 eV all of them do, a spread of 0.16 eV. The first polarisation lies at 31° from c and the last at 35° from a, 85° apart.", "Up to 14 eV, the mean ε₂, smoothed by 0.1 eV, has a peak of 4.8 at 10.8 eV.", "The remaining notes are on the crystal's structure and ground state.", "An estimate puts this formula's other structure higher. It rests on a stored DFT result in the DFT code's r²SCAN, shifted by a fit to the scale of the DFT code's r²SCAN+rVV10. Only the shift depends on a structure that a learned potential relaxed."]}, "run_times": {"this_property": ["HSE06 single point with band energies (10 atoms, 30 k-points, bands at 6 k-points): 11 s on 16 vCPUs (Intel Xeon).", "r²SCAN+rVV10 single point with independent-particle optics (10 atoms, 72 k-points, 36-point k-mesh for the optics, 90 bands, k·p interpolation between the k-points): 43 s on 4 vCPUs (Intel Xeon).", "r²SCAN+rVV10 single point with independent-particle optics (10 atoms, 72 k-points, 1 k-point for the optics, 35 empty bands): 25 s on 4 vCPUs (Intel Xeon).", "Together these used 7.5 vCPU-minutes."]}}